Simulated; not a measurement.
{"fragment": "MoP(PF3)", "formula": "MoP2F3", "face": "β-Mo₂N(001)", "about": "Part of a network of reactions for the thermal atomic layer deposition of Mo2N on itself. The slab was cut from the crystal at rev-vdW-DF2's lattice (a = 4.244, c = 7.987 Å), and is 10.3 Å thick, with its lowest 67% of atoms held and Mo and N outermost. In rev-vdW-DF2 it had the lowest surface energy of 12 endings with the film's own formula, of 8 low-index faces that aren't polar, each in its smallest cell. In rev-vdW-DF2's tests of this slab with Cl, CO and an adatom, a finer k-mesh than the energies' moved an energy of adsorption by up to 0.03 eV (1.3%), a wider cell (where the site was the same) by 0.01 eV (0.4%), and more held layers by 0.01 eV (0.6%), where the percentages are of those energies' mean size. In rev-vdW-DF2 3.5% of the bulk crystal's phonon modes are imaginary, down to 125i cm⁻¹, so it may distort, though this slab didn't. By that functional's static energies this ending would take up more N wherever the film is stable, so a lone fragment here binds to a face that would probably be partly covered. Vibrations are taken on a rigid slab, so by the reduced mass the stretch of a bond to one of its N, other than H's, can be a quarter or more too low. The film is taken to be this form of the crystal, though it may grow in another, or be amorphous.", "method": "Plane-wave PAW DFT. rev-vdW-DF2 made the structures and vibrations, from starts that learned potentials proposed, and r²SCAN+rVV10, optB88-vdW and RPBE are single points on those structures. optB88-vdW is close kin to rev-vdW-DF2, so their agreement shows little, and RPBE has no dispersion, so it binds large fragments too weakly. A star marks what is adsorbed. Each fragment is alone in its cell on a clean face, where a film that grows is crowded and rough. Energies are electronic, with no zero-point energy unless they say so. The slab is Mo72N36, with its lowest 72 atoms held, in a cell of 1.08 nm² by 27.5 Å, with a dipole correction. Its k-mesh is 2×2 shifted for structures and 3×3 shifted for energies, which are extrapolated from a Gaussian smearing of 0.2 eV. Each energy had a search for lower electronic states. rev-vdW-DF2's also tested for a magnet, and the other methods have spin only where it found one. Free molecules and solids were relaxed in rev-vdW-DF2 too, in cells and meshes of their own, and each method has one cutoff for them and the slab. Atoms count as bonded within 1.22 times the sum of their covalent radii plus 0.1 Å, and hollows of different stacking aren't told apart. Wavenumbers are with the slab held still, so by the reduced mass the stretch of a bond to one of its atoms is too low, by up to about half where that atom is much the lighter.", "search": "The learned potential PET-MAD relaxed 112 starts, which were made by docking it at random sites. It then tried 96 changes to the lowest. Another learned potential relaxed 144 more starts. DFT relaxed 5 of the proposed structures.", "known_errors": ["Against 9 binding energies of H, O and small molecules on Ru, Rh and Ir, derived from measurements, the mean absolute error was 0.33 eV (29% of the mean size) in rev-vdW-DF2, 0.49 (43%) in r²SCAN+rVV10, 0.33 (29%) in optB88-vdW and 0.29 (25%) in RPBE. In rev-vdW-DF2, all of them were too strong. RPBE's error is mostly that of NH₃ and two alkanes, which it binds too weakly or not at all. In rev-vdW-DF2, 7 differences between them of over 0.2 eV (0.61 on average) were 25% off, and 100% had the right sign. So rev-vdW-DF2 missed our pass mark (0.2 eV and 25%, with differences under 50% off and 85% right in sign). Trends between faces are barely tested. No measured case had a halogen, a precursor or a large ligand, or was on Mo or a compound.", "In all 26 whole reactions that were checked against tabulated enthalpies (of metal halides, carbonyls and RuO₄), all four methods put the way from the gaseous precursor to the film too far uphill, by a mean 1.6 to 1.9 eV a molecule (47% to 57% of the mean size). Their spread doesn't show this error, and how it's shared among the steps is unknown.", "A random 75 early fragments were searched again, about three times as hard and from another seed. In rev-vdW-DF2 that found a state over 0.1 eV lower (3% of a mean formation energy) in 6 of them, by at most 0.8 eV. The larger ones among them had had about 50 to 65 starts on PET-MAD, where later ones have 112."], "first_starts_that_became_something_else_on_PET-MAD": {"Mo(PF2)PF*": 10, "Mo(PF2)P* + F*": 9, "Mo(PF)PF* + F*": 4, "Mo(PF3)* + P*": 3, "others": 7}, "formation_energy_eV": {"reaction": "Mo(solid) + 3 HF(g) + 2 PH3(g) → MoP(PF3)* + 4.5 H2(g)", "rev-vdW-DF2": -3.78, "r²SCAN+rVV10": -4.21, "optB88-vdW": -3.92, "RPBE": -2.02, "range": "2.19 eV, 63% of their mean size (0.43 eV without RPBE)", "signs": "agree"}, "in_rev-vdW-DF2": {"bonded": "Mo to 3 Mo and 1 N; F to 1 Mo (×2); P to 4 Mo", "bonds_to_the_slab_Å": {"Mo1–N(s)": [2.05], "Mo1–Mo(s)": [2.33, 2.91, 3.0], "F2–Mo(s)": [2.44], "F5–Mo(s)": [2.31], "P6–Mo(s)": [2.55, 2.58, 2.62, 2.63]}, "own_bonds_Å": {"Mo1–P3": 2.3, "F2–P3": 1.68, "P3–F4": 1.6, "P3–F5": 1.71, "Mo1–P6": 2.45}, "bader_charge_e": -0.86, "bader_charges_e": {"Mo1": 0.55, "F2": -0.8, "P3": 1.75, "F4": -0.79, "F5": -0.79, "P6": -0.78}, "work_function_eV": {"clean": 4.15, "with_it": 4.63}, "d_band_centre_of_the_bonded_atoms_when_clean_eV": -0.31, "largest_move_of_a_slab_atom_Å": 0.28, "wavenumbers_cm-1": "64 90 109 132 135 153 203 208 237 245 266 317 331 348 474 486 550 767", "poses_and_their_eV_above_it_on_the_structures_mesh": [["Mo to 3 Mo and 1 N; F to 1 Mo (×2); P to 4 Mo", 0.0], ["Mo to 3 Mo and 1 N; F to 1 Mo; P to 4 Mo", 0.1], ["Mo to 3 Mo and 1 N; F to 1 Mo; P to 4 Mo", 0.18]], "structure_Å": "Mo1 0.00 0.00 1.58; F2 -3.20 -1.64 2.01; P3 -2.13 -0.39 2.36; F4 -2.54 -0.42 3.91; F5 -3.39 0.70 1.99; P6 0.63 2.35 1.31; Mo(s) -0.91 1.00 -0.32; N(s) 0.86 -0.77 -0.11; Mo(s) 2.20 0.98 -0.20; Mo(s) -0.84 -2.12 -0.23; Mo(s) -3.79 -2.07 -0.31; Mo(s) -3.82 0.88 -0.27; Mo(s) 2.16 3.82 -0.25; Mo(s) -0.67 3.90 -0.25"}, "run_times": ["a search for a fragment's poses with the learned potential PET-MAD (114 atoms): 1,358 s on 16 vCPUs (Intel Xeon).", "relaxations with a learned potential, and not DFT (114 atoms): 33 s on one shared H100.", "rev-vdW-DF2 relaxation of a slab, 6 runs (108 to 114 atoms): 56 to 647 s each on 16 vCPUs (AMD EPYC, Intel Xeon).", "rev-vdW-DF2 single point on a slab, with a search for lower electronic states, 4 runs (108 to 114 atoms): 31 to 1,487 s each on 16 vCPUs (AMD EPYC, Intel Xeon).", "r²SCAN+rVV10 single point on a slab, with a search for lower electronic states, 2 runs (108 to 114 atoms): 227 to 943 s each on 16 vCPUs (AMD EPYC, Intel Xeon).", "optB88-vdW single point on a slab, with a search for lower electronic states, 2 runs (108 to 114 atoms): 95 to 106 s each on 16 vCPUs (AMD EPYC, Intel Xeon).", "RPBE single point on a slab, with a search for lower electronic states, 2 runs (108 to 114 atoms): 94 to 122 s each on 16 vCPUs (AMD EPYC, Intel Xeon).", "rev-vdW-DF2 force constants of an adsorbate by finite differences in the DFT code (114 atoms): 697 s on 16 vCPUs (AMD EPYC)."]}